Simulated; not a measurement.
{"formula": "CuGeO3", "space_group": "Pmma", "property": "band gap and magnetic moments under pressure", "method": {"name": "r²SCAN+rVV10, from cells of slightly less and more volume with the shape and atoms relaxed, at 0 K", "program": "our DFT code", "known_error": "In our tests of r²SCAN on nine mostly stiff crystals without moments, the gap's dE/d ln V was on average 1.0 eV from the measured one and its dE/dP 7 meV per GPa, though a soft crystal's error per GPa can be many times that, and those tests say nothing of a magnet's slopes."}, "notes": ["The remaining notes are on the crystal's structure and ground state.", "Without a U, the gap in r²SCAN+rVV10 of a compound with moments on an open d shell can be several times too narrow.", "r²SCAN+rVV10 can choose the wrong magnetic order, or give one to a crystal that really has none."], "caution": "Some of these results are doubtful; see the notes after them.", "values": {"gap_slope_with_pressure_meV_per_GPa": -38.5, "gap_slope_with_log_volume_eV": 1.85, "least_direct_gap_slope_with_log_volume_eV": 0.28, "log_moment_slope_with_log_volume": -0.02, "hydrostatic_bulk_modulus_GPa": 48.1}, "measured": ["Measured: bulk modulus 40 GPa (energy-dispersive synchrotron X-ray diffraction).", "Measured: bulk modulus 40 GPa."], "structure": {"cell": {"a": 8.23, "b": 2.947, "c": 4.819}, "sites": [["Cu", "2a", 0, 0, 0], ["Ge", "2f", 0.25, 0.5, 0.4337], ["O", "2e", 0.25, 0, 0.6403], ["O", "4j", 0.0776, 0.5, 0.2222]], "relaxed_in": "r²SCAN+rVV10", "starting_structure": "a calculated one from the Materials Project"}, "ground_state": {"method": "r²SCAN+rVV10", "program": "our DFT code", "energy_above_hull_meV_per_atom": 61, "band_gap_eV": 1.65, "magnetic_order": "antiferromagnetic"}, "notes_on_the_results": {"notes": ["With 2% less and more volume (steps of 0.02 in ln V), and the shape and atoms relaxed, in the same magnetic order, the pressure changes by +1.06 and −0.87 GPa, which is a bulk modulus of 48.1 GPa. Each 1% of volume changes a by 0.84%, b by 0.04% and c by 0.12%.", "The r²SCAN+rVV10 gap changes by −37 meV when squeezed and by +37 meV when stretched, so dE/d ln V is 1.85 eV and dE/dP is −38.5 meV per GPa.", "The least direct gap changes by −5 meV when squeezed and by +6 meV when stretched, so its dE/d ln V is 0.28 eV and its dE/dP is −5.8 meV per GPa.", "The integral of the spin density's size, which is 0.19 μB per atom, changes by +0.04% when squeezed and by −0.05% when stretched, so d ln m/d ln V is −0.02.", "A slope of under 1 eV in the volume is within the method's error, so even its sign is unsure.", "The remaining notes are on the crystal's structure and ground state.", "The crystal's relaxation began in space group Pbam with 80 atoms in the primitive cell, and ended within 0.03 Å of the higher symmetry of space group Pmma.", "An estimate puts this formula's other structure higher. It rests on a stored DFT result in VASP's r²SCAN+rVV10, shifted by a fit to the scale of our DFT code's r²SCAN+rVV10. Only the shift depends on a structure that a learned potential relaxed."]}, "run_times": {"this_property": ["Our DFT code, r²SCAN+rVV10 relaxation in a fixed cell, 6 runs (80 atoms, 54 k-points, spin-polarised): from 72 s (1 step) to 2.2 min (5 steps) on 16 vCPUs (AMD EPYC), summing to 11 min.", "Our DFT code, r²SCAN+rVV10 single point, 2 runs (20 atoms, 180 k-points, spin-polarised): 10 to 11 s each on 16 vCPUs (AMD EPYC).", "Our DFT code, r²SCAN+rVV10 single point with band energies, 3 runs (20 atoms, 180 k-points, bands at 63 k-points, spin-polarised): 17 to 19 s each on 16 vCPUs (AMD EPYC), summing to 53 s.", "Together these used 3.3 vCPU-hours."]}}